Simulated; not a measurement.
{"formula": "Sc2Ni12Ge7", "space_group": "P-6", "property": "Bader charges", "method": {"name": "r²SCAN, with Bader's analysis of the density", "program": "our DFT code", "known_error": "In our tests on over 100 crystals, our DFT code's and VASP's mean charges of an element differed by 0.01 e in the median, and by about 0.3 e at most, in perchlorates, where our DFT code's match a calculation with all the electrons."}, "notes": ["Sites are numbered by element in the order of the structure's list, and are given only where an element's atoms differ by 0.05 e or more.", "A Bader charge is not an oxidation state: in a salt it's usually smaller, and in an alloy it also counts how the atoms share the space.", "Our own script averages the atoms' charges, and gives any maximum of the density on a bond between two like atoms of a non-metal or metalloid to those atoms.", "Electrons between the atoms, as in an electride, count as an atom's unless the density has a maximum there."], "values": {"mean_charges_e": {"Sc": 1.62, "Ni": -0.16, "Ge": -0.18}, "charges_of_unlike_sites_e": {"Ni1": -0.29, "Ni2": -0.18, "Ni3": -0.27, "Ni4": 0.09, "Ge1": 0.07, "Ge2": -0.22, "Ge3": -0.23}, "mean_basin_volumes_Å3": {"Sc": 11.0, "Ni": 12.2, "Ge": 14.9}}, "structure": {"cell": {"a": 9.341, "c": 3.611}, "sites": [["Sc", "1a", 0, 0, 0], ["Sc", "1d", "1/3", "2/3", 0.5], ["Ni", "3j", 0.1075, 0.3877, 0], ["Ni", "3j", 0.3867, 0.2113, 0], ["Ni", "3k", 0.0459, 0.7624, 0.5], ["Ni", "3k", 0.5429, 0.1172, 0.5], ["Ge", "1e", "2/3", "1/3", 0], ["Ge", "3j", 0.0738, 0.6139, 0], ["Ge", "3k", 0.254, 0.0387, 0.5]], "relaxed_in": "r²SCAN", "starting_structure": "a calculated one from the Alexandria database"}, "ground_state": {"method": "r²SCAN", "program": "our DFT code", "energy_above_hull_meV_per_atom": 0, "magnetic_order": "none"}, "run_times": {"this_property": ["Our DFT code, r²SCAN single point with Bader charges (21 atoms, 378 k-points): 48 s on 16 vCPUs (AMD EPYC)."]}}